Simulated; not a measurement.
{"formula": "LuFe4B", "space_group": "P6/mmm", "property": "magnetic moments under pressure", "method": {"name": "r²SCAN, from cells of slightly less and more volume with the shape and atoms relaxed, at 0 K", "program": "dft", "known_error": "In our tests of r²SCAN on three strongly magnetic metals, the net moment's fall with pressure was within 12% of the measured one in two of them, but three times too small in YFe₂, and in 29 crystals whose d ln m/d ln V was 1 or more, another meta-GGA found no magnetic order in half, and typically differed by a factor of two in the rest."}, "notes": ["The remaining notes are on the crystal's structure and ground state.", "r²SCAN puts the magnetic metals Cr, Fe and Co too low in energy beside many of their compounds, so one that has been made can seem unstable, most of all where that element is among its competing phases.", "r²SCAN can give a metal moments that are too large, or that the real one lacks, and can choose the wrong order."], "values": {"log_moment_slope_with_log_volume": 0.76, "hydrostatic_bulk_modulus_GPa": 158}, "structure": {"cell": {"a": 5.013, "c": 7.022}, "sites": [["Lu", "1a", 0, 0, 0], ["Lu", "1b", 0, 0, 0.5], ["Fe", "2c", "1/3", "2/3", 0], ["Fe", "6i", 0.5, 0, 0.2848], ["B", "2d", "1/3", "2/3", 0.5]], "relaxed_in": "r²SCAN", "starting_structure": "a calculated one from the Materials Project"}, "ground_state": {"method": "r²SCAN", "program": "dft", "energy_above_hull_meV_per_atom": 34, "magnetic_order": "ferromagnetic"}, "notes_on_the_results": {"notes": ["With 2% less and more volume (steps of 0.02 in ln V), and the shape and atoms relaxed, in the same magnetic order, the pressure changes by +3.31 and −3.00 GPa, which is a bulk modulus of 158 GPa. Each 1% of volume changes a by 0.36% and c by 0.28%.", "The integral of the spin density's size, which is 1.84 μB per atom, changes by −1.50% when squeezed and by +1.52% when stretched, so d ln m/d ln V is 0.76. The net moment changes by −0.089 and +0.094 μB per formula unit."]}, "run_times": {"this_property": ["r²SCAN relaxation in a fixed cell, 5 runs (12 atoms, 700 k-points, spin-polarised): from 13 s (1 step) to 23 s (3 steps) on 16 vCPUs (AMD EPYC), summing to 94 s."]}}